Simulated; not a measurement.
{"formula": "Ba2BiFeO6", "space_group": "Fm-3m", "property": "orbital make-up of the electronic states", "method": {"name": "r²SCAN+U (U = 2.5 eV on Fe), with Löwdin's projections of the states", "program": "our DFT code", "known_error": "In our tests on eleven compounds of Cr to Ni, VASP's U, which acts on other orbitals than our DFT code's, gave the d states 1 to 9 points more of the valence edge, in one made the lowest empty state another band's, and moved the d states' centre up by up to 0.4 eV and the anion's p down by up to 0.6 in the five where those were compared, while another choice of orbitals often changes a share by 10 to 60% of itself."}, "notes": ["Our DFT code projects the states on free atoms' orbitals, made orthogonal by Löwdin's method, and our own script averages over energy, so counts and shares are approximate.", "A shell's centre is the mean energy of the middle 80% of its filled states, over all its element's atoms, and its marks are the means around their 10% and 90% points. Its count includes its share of the bonds, so a formally empty shell has one too.", "What a shell has below the lowest energy that is counted, as in the 2s bands of N, O and F, is left out, so its count can be short.", "Energies are from the valence-band top, and states are counted down to −12 eV, or −17 for Ba 5p and Bi 6s. A shell may have gaps between its marks, so its centre is a mean and needn't be a level. Weight in a distant band can pull a mark far out, and the centre too.", "The U lowers the filled states of the shell that it acts on and raises the empty ones, so these figures depend on its size.", "The shares of the highest filled and the lowest empty state are means over any states that are degenerate with them. Those within 0.3 eV can differ, since a flatter band nearby can outweigh that state.", "The rest of the states lies in shells that aren't named, such as most elements' outer s, or in no orbital, as between the atoms. Most metals' empty p shells aren't projected on, so their neighbours' counts and shares take in part of that weight.", "The empty d shell of Ba is projected on for the shares, and not for the counts.", "The d shell of Ba is wide enough to take in part of the neighbours' states, so its weight in the filled states can be too high.", "These states are calculated without spin–orbit coupling, which would split Ba 5p and Bi 6p.", "The remaining notes are on the crystal's structure and ground state.", "In our tests on oxides, the gap in r²SCAN with a U missed measured ones by 0.5 eV on average, and was about as often too wide as too narrow.", "r²SCAN+U can choose the wrong magnetic order, or give one to a crystal that really has none."], "caution": "The crystal's structure or ground state is in some doubt; see the notes after the results.", "values": {"filled_shells": {"Ba 5p": {"electrons_per_atom": 5.9, "centre_eV": -10.9, "lower_mark_eV": -11.2, "upper_mark_eV": -9.9}, "Bi 6s": {"electrons_per_atom": 1.0, "centre_eV": -9.55, "lower_mark_eV": -9.9, "upper_mark_eV": -6.2}, "Bi 6p": {"electrons_per_atom": 1.1, "centre_eV": -4.64, "lower_mark_eV": -7.0, "upper_mark_eV": -2.0}, "Fe 3d": {"electrons_per_atom": 5.6, "centre_eV": -6.01, "lower_mark_eV": -7.0, "upper_mark_eV": -2.2}, "O 2p": {"electrons_per_atom": 5.2, "centre_eV": -2.31, "lower_mark_eV": -5.6, "upper_mark_eV": -1.0}}, "shares_within_0.3_eV_of_the_valence_band_top_percent": {"O 2p": 80, "Fe 3d": 15, "Bi 6p": 1, "the rest": 4}, "shares_within_0.3_eV_of_the_conduction_band_bottom_percent": {"O 2p": 41, "Bi 6s": 31, "the rest": 27}, "shares_of_the_highest_filled_state_percent": {"O 2p": 81, "Fe 3d": 16, "the rest": 3}, "shares_of_the_lowest_empty_state_percent": {"O 2p": 35, "Bi 6s": 33, "the rest": 32}}, "structure": {"cell": {"a": 8.266}, "sites": [["Ba", "8c", 0.25, 0.25, 0.25], ["Bi", "4a", 0, 0, 0], ["Fe", "4b", 0.5, 0.5, 0.5], ["O", "24e", 0.2554, 0, 0]], "relaxed_in": "r²SCAN+U (U = 2.5 eV on Fe)", "starting_structure": "a calculated one from the Alexandria database"}, "ground_state": {"method": "r²SCAN+U", "program": "our DFT code", "energy_above_hull_meV_per_atom": 0, "magnetic_order": "antiferromagnetic"}, "notes_on_the_results": {"notes": ["The highest energy at which Ba 5p holds most of the states is −10.65 eV, and the next band begins 0.45 eV above that.", "The remaining notes are on the crystal's structure and ground state.", "In its magnetic order, a distortion strains the crystal by up to 0.2%, which is averaged out in the structure that is given.", "The electrons with a U may settle in several states, and this is the lowest that a search found in this cell."]}, "run_times": {"this_property": ["Our DFT code, r²SCAN+U single point with density of states, 2 runs (20 atoms, 100 k-points, 700-point k-mesh for the density of states, spin-polarised): 51 to 57 s each on 16 vCPUs (AMD EPYC).", "Of these, the runs added for the analysis of the shells (methods run: r²SCAN+U) used 15 vCPU-minutes.", "Of these, the runs added for the analysis of the band edges (methods run: r²SCAN+U) used 14 vCPU-minutes.", "A calculation may also rest on runs that weren't added for it."]}}